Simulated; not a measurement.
{"formula": "Hf4O", "space_group": "Cmce", "property": "optical response and colour of a metal", "method": {"name": "r²SCAN", "program": "dft", "known_error": "In our tests on 21 metals, its reflectance near 633 nm missed the measured one by 4 percentage points in the median, but by 19 to 28 in copper, TiN and AuAl₂, and in an earlier test by 38 in VN."}, "notes": ["The spectrum is that of independent particles, without local fields or spin–orbit coupling. The free electrons' damping isn't calculated, but taken as 0.1 eV. The transitions between bands are smeared by 0.1 eV, and their lifetimes, which would smooth peaks and dips, are left out.", "A reflectance is a flat surface's at normal incidence, and the colour is that of its mirror reflection in daylight. They and ε are means over polarisations. The film is free-standing and has that mean ε, and the sunlight is AM1.5G. The sphere is far smaller than the wavelength, and a value for a range is a mean over photon energy.", "The lowest plasmon is taken as the first energy at which ε₁ rises through zero with an ε₂ under 2, or under 5 if that zero is sharp. The strongest peak of energy loss can lie far higher. Over 8 eV ε₁ often grazes zero, so the plasmon can be many eV wide, and another zero could have counted. Its energy hasn't been tested against measurement."], "values": {"unscreened_plasma_energy_of_free_electrons_eV": 3.2, "least_unscreened_plasma_energy_over_polarisations_eV": 2.4, "polarisation_of_plasmon_and_onset": "along c", "lowest_plasmon_eV": 15.43, "interband_onset_eV": null, "reflectance_percent": {"450 nm": 56, "550 nm": 52, "633 nm": 53, "650 nm": 52}, "permittivity_at_633_nm": {"ε1": 6.4, "ε2": 22}, "interband_ε2": {"0.5 eV": 35, "0.75 eV": 33, "1 eV": 28, "1.25 eV": 25, "1.5 eV": 20, "2 eV": 22, "3 eV": 14, "5 eV": 7.0}, "colour_CIELAB": {"L*": 78, "a*": 0, "b*": -2, "C*": 2}, "sunlight_absorbed_by_an_opaque_piece_percent": 46, "daylight_through_a_10_nm_film_percent": 21, "width_of_hyperbolic_range_eV": 0.0, "absorption_of_a_small_sphere_in_water_um2_per_um3": {"400 to 700 nm": 13, "700 to 1350 nm": 4.8}, "mean_interband_ε2_from_800_to_2500_nm": 28}, "structure": {"cell": {"a": 6.432, "b": 11.178, "c": 5.075}, "sites": [["Hf", "8e", 0.25, 0.0806, 0.25], ["Hf", "8f", 0, 0.1674, 0.7457], ["O", "4a", 0, 0, 0]], "relaxed_in": "r²SCAN", "starting_structure": "a calculated one from the Alexandria database"}, "ground_state": {"method": "r²SCAN", "program": "dft", "energy_above_hull_meV_per_atom": 8, "magnetic_order": "none"}, "notes_on_the_results": {"notes": ["The free electrons' plasma energy is 3.20 eV (3.0 along a, 2.4 along b and 4.0 along c). The plasmon is given for light polarised along c, where the crystal conducts best. That polarisation's ε₁ first rises through zero at 1.64 eV, but with an ε₂ of 23 that is too damped to count as a plasmon. The lowest zero that is sharp, or has little loss, is the plasmon at 15.43 eV.", "For light polarised along c, the ε₂ of the transitions between bands is already over 1 at 0.3 eV, the lowest energy that is looked at, so no onset is given. A clear window, in which it stays under 1 just above the plasmon, is looked for only where the plasmon lies under 5 eV.", "At 633 nm, by axis, ε is 8.5 + 22i along a, 14 + 20i along b and −2.8 + 25i along c. Depending on the polarisation, it reflects 50% along a, 49% along b and 59% along c, a contrast of 11 points by the unrounded values.", "The absorption of a small sphere of it in water has no strong, clear peak between 0.5 and 5 eV, but rises to 63 μm² per μm³ by 5 eV. The sphere's plasmon needs ε₁ near −3.5 and a small ε₂.", "From 3.79 eV to 5.58 eV, ε₁ is negative for one polarisation and positive for another, and that is the widest of several such stretches. But to count as hyperbolic it has to be larger in size than ε₂ in both, and no such range is 0.05 eV wide. Within that stretch it comes nearest at 4.24 eV, where ε is −1.5 + 8.3i along a, 1.4 + 8.2i along b and −0.48 + 7.7i along c.", "The remaining notes are on the crystal's structure and ground state.", "Another structure of this formula, one built by analogy with a form of Zr₄O, in space group R-3, lies 5 meV per atom below the crystal."]}, "run_times": {"this_property": ["r²SCAN single point with independent-particle optics (10 atoms, 320 k-points, 160-point k-mesh for the optics, 206 bands, k·p interpolation between the k-points): 2.4 min on 4 vCPUs (AMD EPYC)."]}}